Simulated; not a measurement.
{"formula": "Fr2KMn2F7", "space_group": "I4/mmm", "property": "refractive index and optical absorption", "method": {"name": "r²SCAN+U by independent particles, moved to HSE06's gap, without excitons, local fields, phonons or spin–orbit coupling", "program": "dft", "known_error": "We have no test on magnets, and in our tests on 54 other crystals with direct gaps over 1.2 eV, it missed the refractive index measured below the gap by 3% on average."}, "notes": ["In a magnet one shift for all transitions is crude, and those within an ion's own shell, which colour many such crystals, are missing.", "The onsets share the error of HSE06's gap. We have no test on such salts of divalent manganese, and in our tests on ten ionic halides without moments, to which it gave 4 to 6 eV, HSE06 was 1.1 to 2.6 eV narrower than the measured band gap.", "The remaining notes are on the crystal's structure and ground state.", "Nearly all the compounds of Fr from which the hull is built are copies of like elements' compounds, so a missing competing phase is likelier than usual.", "In our tests on five chlorides and bromides, the gap in r²SCAN with a U was up to 1.5 eV too narrow. We have tested no fluoride, whose gap may be several eV too narrow.", "r²SCAN+U can choose the wrong magnetic order, or give one to a crystal that really has none."], "structure": {"cell": {"a": 4.305, "c": 23.544}, "sites": [["Fr", "4e", 0, 0, 0.1839], ["K", "2a", 0, 0, 0], ["Mn", "4e", 0, 0, 0.4119], ["F", "2b", 0, 0, 0.5], ["F", "4e", 0, 0, 0.3226], ["F", "8g", 0, 0.5, 0.0857]], "relaxed_in": "r²SCAN+U (U = 1.7 eV on Mn)", "starting_structure": "a guess, made by putting other elements into another crystal's structure, with its cell estimated from like compounds, by learned potentials and a fit to DFT's volumes"}, "values": {"refractive_index_at_long_wavelengths": 1.56, "electronic_permittivity": 2.45, "refractive_index_at_589_nm": 1.58, "birefringence_at_long_wavelengths": 0.001, "birefringence_at_589_nm": 0.001, "abbe_number": 70, "onset_of_direct_absorption_at_1_per_μm_eV": 6.31, "onset_above_band_gap_eV": 1.62, "onset_of_direct_absorption_at_10_per_μm_eV": 7.5, "direct_absorption_at_589_nm_per_μm": 0, "efficiency_of_an_ideal_solar_cell_0.5_μm_thick_by_direct_absorption_percent": 0.0}, "ground_state": {"method": "r²SCAN+U", "program": "dft", "energy_above_hull_meV_per_atom": 4, "magnetic_order": "antiferromagnetic"}, "notes_on_the_results": {"notes": ["Every transition is moved up by 0.90 eV, which makes the least direct gap 4.73 eV, as in HSE06. The band gap in HSE06 is 4.69 eV, and without phonons nothing is absorbed between the two.", "The transition across r²SCAN+U's least direct gap is forbidden or nearly so: its Kane energy 2|p|²/m is under 0.01 eV. The first transition at that point whose mean Kane energy is 1 eV or more lies 2.88 eV higher.", "Direct absorption that is under 1 per μm, but can still matter in a thick piece, begins at the least direct gap of 4.73 eV.", "Some polarisation reaches 1 per μm at 6.26 eV, and at 6.35 eV all of them do, a spread of 0.09 eV. By axis, it is first reached at 6.34 eV across c and 6.26 eV along c.", "Up to 12 eV, the mean ε₂, smoothed by 0.1 eV, has peaks of 1.2 at 7.9 eV, 2.1 at 10.0 eV and 1.9 at 10.6 eV."]}, "run_times": {"this_property": ["HSE06 single point with band energies (24 atoms, 15 k-points, bands at 2 k-points, spin-polarised): 19 s on 32 vCPUs (AMD EPYC).", "r²SCAN+U single point with independent-particle optics, 2 runs (24 atoms, 100 k-points, spin-polarised): 75 s (1 k-point for the optics, 67 empty bands) and 14 min (106 empty bands, k·p interpolation between the k-points) on 16 vCPUs.", "Together these used 4.2 vCPU-hours."]}}